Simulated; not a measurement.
{"formula": "C16H12Cl2CuN2O6", "space_group": "P-1", "property": "orbital make-up of the electronic states", "method": {"name": "r²SCAN+rVV10, with Löwdin's projections of the states", "program": "our DFT code", "known_error": "In our tests on 61 crystals, our DFT code and VASP agreed within 0.05 eV on a centre and 1 point on a share nine times in ten, but another choice of orbitals often changes a share by 10 to 60% of itself, and typically moves a centre by 0.1 eV, or by 0.3 for an early metal's d and 0.7 for a metal's p."}, "notes": ["Our DFT code projects the states on free atoms' orbitals, made orthogonal by Löwdin's method, and our own script averages over energy, so counts and shares are approximate.", "A shell's centre is the mean energy of the middle 80% of its filled states, over all its element's atoms, and its marks are the means around their 10% and 90% points. Its count includes its share of the bonds, so a formally empty shell has one too.", "Energies are from the valence-band top, and states are counted down to −12 eV. A shell may have gaps between its marks, so its centre is a mean and needn't be a level. Weight in a distant band can pull a mark far out, and the centre too.", "The shares of the highest filled and the lowest empty state are means over any states that are degenerate with them. Those within 0.3 eV can differ, since a flatter band nearby can outweigh that state.", "The rest of the states lies in shells that aren't named, such as most elements' outer s, or in no orbital, as between the atoms. Most metals' empty p shells aren't projected on, so their neighbours' counts and shares take in part of that weight.", "The remaining notes are on the crystal's structure and ground state.", "Without a U, the gap in r²SCAN+rVV10 of a compound with moments on an open d shell can be several times too narrow.", "r²SCAN+rVV10 can choose the wrong magnetic order, or give one to a crystal that really has none."], "caution": "Some of these results are doubtful; see the notes after them.", "structure": {"cell": {"a": 7.073, "b": 9.975, "c": 12.836, "alpha": 67.97, "beta": 71.95, "gamma": 77.86}, "sites": [["N", "2i", 0.2239, 0.3163, 0.2441], ["N", "2i", 0.2306, 0.1029, 0.4379], ["H", "2i", 0.0521, 0.5803, 0.394], ["H", "2i", 0.0942, 0.3031, 0.7666], ["H", "2i", 0.1351, 0.0902, 0.9372], ["H", "2i", 0.1957, 0.5355, 0.161], ["H", "2i", 0.23, 0.5139, 0.9668], ["H", "2i", 0.2848, 0.5482, 0.3798], ["H", "2i", 0.2822, 0.2696, 0.9493], ["H", "2i", 0.2865, 0.811, 0.7323], ["H", "2i", 0.2891, 0.8935, 0.545], ["H", "2i", 0.303, 0.8273, 0.4141], ["H", "2i", 0.3269, -0.0078, 0.0517], ["H", "2i", 0.347, 0.7877, 0.2312], ["Cu", "2i", 0.1844, 0.3122, 0.4042], ["C", "2i", 0.1358, 0.1957, 0.7588], ["C", "2i", 0.161, 0.1816, 0.6496], ["C", "2i", 0.1608, 0.0768, 0.8539], ["C", "2i", 0.2177, 0.4305, 0.1497], ["C", "2i", 0.2194, 0.0391, 0.6409], ["C", "2i", 0.2142, 0.9381, 0.8441], ["C", "2i", 0.2367, 0.4173, 0.0417], ["C", "2i", 0.2444, 0.9185, 0.7399], ["C", "2i", 0.2481, 0.0077, 0.5376], ["C", "2i", 0.2514, 0.1804, 0.2373], ["C", "2i", 0.2598, 0.0615, 0.3406], ["C", "2i", 0.2645, 0.2814, 0.0327], ["C", "2i", 0.2739, 0.1571, 0.1316], ["C", "2i", 0.2948, 0.9212, 0.3372], ["C", "2i", 0.3083, 0.0126, 0.1316], ["C", "2i", 0.3193, 0.8984, 0.2321], ["O", "2i", 0.1257, 0.2966, 0.5637], ["O", "2i", 0.1756, 0.5276, 0.3585], ["O", "2i", 0.1898, 0.6054, 0.5757], ["O", "2i", 0.2261, 0.533, 0.7674], ["O", "2i", 0.4554, 0.4295, 0.6321], ["O", "2i", 0.4584, 0.6764, 0.6089], ["Cl", "2i", 0.2394, 0.7883, 0.9664], ["Cl", "2i", 0.3317, 0.5601, 0.6467]], "relaxed_in": "r²SCAN+rVV10", "starting_structure": "a measured one from the Crystallography Open Database"}, "values": {"filled_shells": {"N 2p": {"electrons_per_atom": 3.5, "centre_eV": -5.39, "lower_mark_eV": -9.8, "upper_mark_eV": -1.6}, "H 1s": {"electrons_per_atom": 0.6, "centre_eV": -6.54, "lower_mark_eV": -10.2, "upper_mark_eV": -3.8}, "Cu 3d": {"electrons_per_atom": 9.3, "centre_eV": -2.32, "lower_mark_eV": -4.8, "upper_mark_eV": -1.0}, "C 2p": {"electrons_per_atom": 2.7, "centre_eV": -5.41, "lower_mark_eV": -9.9, "upper_mark_eV": -1.5}, "O 2p": {"electrons_per_atom": 4.8, "centre_eV": -4.38, "lower_mark_eV": -8.7, "upper_mark_eV": -1.6}, "Cl 3p": {"electrons_per_atom": 3.2, "centre_eV": -4.7, "lower_mark_eV": -8.8, "upper_mark_eV": -2.2}}, "shares_within_0.3_eV_of_the_valence_band_top_percent": {"C 2p": 43, "O 2p": 21, "Cu 3d": 13, "N 2p": 13, "Cl 3p": 5, "H 1s": 1, "the rest": 4}, "shares_within_0.3_eV_of_the_conduction_band_bottom_percent": {"C 2p": 44, "Cu 3d": 29, "N 2p": 12, "O 2p": 8, "H 1s": 1, "the rest": 6}, "shares_of_the_highest_filled_state_percent": {"C 2p": 60, "O 2p": 17, "N 2p": 11, "Cl 3p": 6, "Cu 3d": 5, "the rest": 2}, "shares_of_the_lowest_empty_state_percent": {"Cu 3d": 53, "N 2p": 14, "C 2p": 12, "O 2p": 12, "H 1s": 2, "the rest": 8}}, "ground_state": {"method": "r²SCAN+rVV10", "program": "our DFT code", "energy_above_hull_meV_per_atom": 440, "magnetic_order": "antiferromagnetic"}, "notes_on_the_results": {"notes": ["What a shell has below the lowest energy that is counted, as in the 2s bands of N, O and F, is left out, so its count can be short. That limit may run through a band here, so the marks and centres of H 1s may depend on it."]}, "run_times": {"this_property": ["Our DFT code, r²SCAN+rVV10 single point with density of states (78 atoms, 36 k-points, 270-point k-mesh for the density of states, spin-polarised): 27 min on 16 vCPUs (Intel Xeon)."]}}